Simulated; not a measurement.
{"formula": "RbCdAuS2", "space_group": "Pcca", "property": "effective masses", "method": {"name": "r²SCAN+rVV10 without spin–orbit coupling or phonons, as the bare bands' conductivity masses, averaged over each edge's carriers at 300 K", "program": "The DFT code and BoltzTraP2 26.3.1", "known_error": "In our tests against HSE06 with spin–orbit coupling, r²SCAN's mean masses were 8% off for the electrons of 12 semiconductors and 13% off for the holes of nine, which were mostly too light."}, "notes": ["A carrier's mass is the harmonic mean over directions.", "The distance to the next band is the least at one k-point, among the states within 0.1 eV of the edge.", "Spin–orbit coupling on its heavy atoms can change the masses markedly.", "Coordinates of k are in the reciprocal axes of the conventional cell.", "The remaining notes are on the crystal's structure and ground state.", "The gap in r²SCAN+rVV10 is typically 20 to 30% too narrow, by our tests."], "structure": {"cell": {"a": 13.787, "b": 5.622, "c": 6.868}, "sites": [["Rb", "4c", 0, 0.2866, 0.25], ["Cd", "4d", 0.25, 0, 0.0903], ["Au", "4e", 0.25, 0.5, 0.3461], ["S", "8f", 0.1343, 0.2019, 0.8418]], "relaxed_in": "r²SCAN+rVV10", "starting_structure": "a measured one from the Crystallography Open Database"}, "values": {"electron_mass_mₑ": 0.42, "electron_masses_by_direction_mₑ": {"along a": 0.37, "along b": 0.4, "along c": 0.51}, "electron_density_of_states_mass_mₑ": 0.65, "effective_density_of_conduction_states_at_300_K_per_cm3": 1.3e+19, "conduction_bottom_at": "near k = (0, 0.13, 0)", "distance_to_the_next_conduction_band_eV": 0.12, "hole_mass_mₑ": 0.94, "hole_masses_by_direction_mₑ": {"along a": 0.64, "along b": 0.83, "along c": 2.3}, "hole_density_of_states_mass_mₑ": 1.0, "effective_density_of_valence_states_at_300_K_per_cm3": 2.6e+19, "valence_top_at": "zone-boundary point k = (0, 0.5, 0)", "distance_to_the_next_valence_band_eV": 0.21}, "ground_state": {"method": "r²SCAN+rVV10", "program": "dft", "energy_above_hull_meV_per_atom": 3, "magnetic_order": "none"}, "run_times": {"this_property": ["r²SCAN+rVV10 single point with band energies, 6 runs (20 atoms, 16 k-points): from 12 s (bands at 30 k-points) to 52 s (bands at 320 k-points) on 16 vCPUs (AMD EPYC), summing to 3.5 min.", "r²SCAN+rVV10 single point with band energies (20 atoms, 16 k-points, bands at 2 k-points): 25 s on 4 vCPUs (AMD EPYC).", "BoltzTraP2, band interpolation and Boltzmann transport (20 atoms, 7 bands, 540 irreducible k-points): 9 s on 4 vCPUs (AMD EPYC).", "Together these used 59 vCPU-minutes."]}}